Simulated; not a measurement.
{"formula": "Ba3CdTa2O9", "space_group": "P-3m1", "property": "point defect", "of": {"defect": "Ho on Cd's site"}, "method": {"name": "r²SCAN supercell at one k-point, searched from several starting structures in PBEsol, corrected for its size, and set against HSE06's band edges, with the 4f electrons of Ho held in the core, as many as Ho³⁺ has", "program": "VASP 6.6.1, with our DFT code for the band edges and the permittivity, and pydefect 0.10.1 for the correction", "known_error": "This sort of defect wasn't checked systematically, but donors' levels deeper than 0.1 eV were 0.4 eV from measured ones on average, and anion vacancies' 0.6 eV; any level at which the 4f shell of Ho gains or loses an electron is missing, and so is any charge that needs one; formation energies were 0.5 eV off for Schottky and Frenkel pairs, nearly all in halides, and a like calculation of neutral oxygen vacancies was 0.8 eV off."}, "notes": ["Charges from +1 to −1 were calculated, in a supercell of 90 atoms whose images lie 10.2 Å apart. There, at one mean-value k-point, away from Γ, VASP relaxed nine defect structures with PBEsol, and then, with r²SCAN, the best at each charge that the defect held. A relaxation stops, often at its first step in the second functional, once it is predicted to gain under 4 meV more in the first or 8 meV in the second, and that gain is counted. One that runs out of steps may have up to 50 meV left. The size correction (after Kumagai and Oba) uses a static permittivity of 32 to 52 by axis.", "Only the nearest neighbours are listed, so longer bonds may be left out. In such a compound of Ta, HSE06's gap may be too wide as well as too narrow, and the levels' depths err with it. The edges' error also passes into the formation energies of charged states, and of those with a shallow or localised carrier.", "The remaining notes are on the crystal's structure and ground state.", "In a wide-gap oxide of Ti, V, Nb, Ta, Mo or W, the gap in r²SCAN is typically 0 to 15% below the measured edge of absorption, by our tests.", "With spin–orbit coupling a gap in r²SCAN is usually too narrow, so it needn't be nearer the real one than the gap without."], "caution": "Some of these results are doubtful; see the notes after them.", "structure": {"cell": {"a": 5.885, "c": 7.273}, "sites": [["Ba", "1a", 0, 0, 0], ["Ba", "2d", "1/3", "2/3", 0.3369], ["Cd", "1b", 0, 0, 0.5], ["Ta", "2d", "1/3", "2/3", 0.832], ["O", "3e", 0.5, 0, 0], ["O", "6i", 0.1767, 0.8233, 0.6864]], "relaxed_in": "r²SCAN", "starting_structure": "a calculated one from the Materials Project"}, "values": {"host_band_gap_eV": 5.09, "stable_charges": [1, 0], "further_charges_may_be_stable": true, "transition_levels": [{"charges": "+1/0", "above_valence_band_eV": null, "below_conduction_band_eV": null}], "formation_energy_with_fermi_level_at_valence_band_top_eV": {"+1": -3.41, "0": null}, "formation_energy_with_fermi_level_in_mid_gap_eV": -0.86, "growth_for_these_energies": {"favours_the_defect": "most", "chemical_potentials_from_elements_at_0_K_eV": {"Ho": -5.88, "Cd": 0.0}, "in_equilibrium_with": ["elemental Cd", "solid Ba₅Ta₄O₁₅ from the Materials Project", "solid Ba₂HoTaO₆ from the Materials Project"]}, "unpaired_electrons_outside_4f_shells": {"+1": 0, "0": 1}}, "ground_state": {"method": "r²SCAN", "program": "our DFT code", "energy_above_hull_meV_per_atom": 0, "magnetic_order": "none"}, "notes_on_the_results": {"notes": ["Aligned by the mean electrostatic potential, HSE06's valence-band top lies 0.74 eV below r²SCAN's, and its conduction-band bottom 0.28 eV above r²SCAN's, whose gap is 4.07 eV with the supercell's settings. These values leave out spin–orbit coupling, which narrows the ground state's gap by 0.14 eV. Unless it is said below, a deep level stays put while those edges move, so its depth changes by that edge's shift.", "It isn't known whether the defect can turn negative.", "At a charge of +1, it has 6 O at 2.21 Å, where Cd had 6 O at 2.25 Å. At a charge of 0 the defect has the localised electron. 30% of its orbital is on one Ta, with 34% in all on three more Ta, up to 5.9 Å away. The first Ta's 6 bonds to O, of 1.92 to 2.08 Å, change by between −0.01 and +0.04 Å.", "The following capture's numbers are only for information, and aren't settled, since the energy of one of its two charges isn't. At a charge of 0 the defect can capture a hole from the valence-band top, which frees 4.73 eV. The atoms then move, by 1.3 amu^½ Å in mass-weighted distance, and give 0.46 eV to phonons, so the emission peaks at 4.27 eV. Of that relaxation, 0.25 eV is the correction for the cell's size, mostly for the ions' polarisation beyond it. The motion and its forces are only those within the cell. By the forces that set off that motion, the phonons' mean energy is 77 meV, and so the Huang–Rhys factor is 5.9. That makes the band 0.44 eV wide at half its height in the cold, and 0.46 eV at 300 K. The two states' parabolas cross 10.0 eV up, which is the classical barrier to capture without light. Any error in HSE06's gap passes into these energies.", "The 4f electrons of Ho are held in the core, so any band edge, level or trapping that they would bring is left out. At a charge of −1 the extra electrons spread widely from each of the search's usual starting structures that settled in PBEsol, whose conduction band lies too low. So three distorted starting structures were relaxed again at a k-point where that band lies 0.16 eV higher. None gave a settled structure with those electrons localised in the gap. A DX centre isn't ruled out.", "At a charge of 0 the electron is loosely trapped. In our tests such ones came out up to 1.1 eV deeper than in HSE06, so that charge's energy and levels aren't settled.", "These numbers aren't settled, and are only for information. With the Fermi level at the valence-band top, the formation energy came out at 1.32 eV at a charge of 0. A localised carrier's energy is from an orbital of the distorted cell without it, and moves with its band edge from r²SCAN to HSE06. Counted from the valence-band top, the runs put the level (+1/0) at 4.73 eV.", "O₂ is taken as no richer than at 1000 K and 1 bar, and all else is at 0 K. With the Fermi level less than 3.41 eV above the valence-band top its energy is below zero, so it would form until it had pushed the Fermi level back."]}, "run_times": {"this_property": ["Our DFT code, r²SCAN single point (15 atoms, 4×4×4 k-mesh): 4 s on 4 vCPUs (AMD EPYC 9R45).", "Our DFT code, HSE06 single point with band energies (15 atoms, 36 k-points, bands at 3 k-points): 76 s on 16 vCPUs (Intel Xeon).", "Our DFT code, r²SCAN single point with band energies (15 atoms, 100 k-points, bands at 4 k-points): 16 s on 4 vCPUs (Intel Xeon).", "Our DFT code, r²SCAN DFPT Γ-point phonons, permittivity and Born charges with their ground state (15 atoms, 4×4×4 k-mesh, further k-points of its own for the field's response): 34 s on 16 vCPUs (AMD EPYC).", "pydefect, finite-size charge corrections, 14 runs: 1 to 3 s each on 4 vCPUs (AMD EPYC), summing to 31 s.", "Its runs, timed or not, include those on the perfect crystal, and any on an element, but not those behind its hull of competing phases."]}}